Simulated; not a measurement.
{"formula": "ZrFeRhAl", "space_group": "F-43m", "property": "lattice thermal conductivity", "of": {"temperature_K": 600}, "method": {"name": "the phonons' Boltzmann equation with three-phonon, four-phonon and isotope scattering but none by spins, and wave-like tunnelling between branches, on forces from r²SCAN", "program": "The DFT code, phono3py 4.13 and FourPhonon 1.3, with our own scripts for the force constants", "known_error": "In our test of r²SCAN near 300 K on 44 crystals that are bonded in three dimensions, it lay typically 13% above single crystals' measured values and 50% above polycrystals', and one in ten was off by a factor of 2. None of those was a metal or a magnet, or held hydrogen."}, "notes": ["The crystal is taken as perfectly ordered, and any mixing of its elements on one kind of site, as in a solid solution, would usually lower the conductivity, and greatly if their masses differ widely.", "The conductivity is a mean over directions, for the perfect lattice as it is at 0 K, whether or not that survives to this temperature.", "The force constants were fitted to the forces in 62 randomly displaced supercells, without the long-range forces of Born charges, for which the crystal's gap in r²SCAN is too narrow.", "The strongest bonds set the cubic forces' share, which says little of a loosely held atom.", "The carriers' medians are weighted by the heat that each mode carries, and that of the free path needn't be the product of the other two. These medians follow whichever modes still carry the heat, so more scattering can raise them.", "Branches are counted from the lowest at each wavevector.", "The phonons' mesh has 3,375 wavevectors, and a listed mode's share of the heat is that of all its equivalent wavevectors together. The modes nearest Γ also stand for the longer waves that the mesh misses, so their shares, and those of the lowest frequencies, depend on the mesh.", "Tunnelling between branches is in the conductivity, and is left out of the shares of the heat and of the medians.", "The grains' walls are taken to scatter every phonon.", "The heat capacity and the diffusivity too are the vibrations' alone.", "Wavevectors q are in the reciprocal axes of the conventional cell.", "The remaining notes are on the crystal's structure and ground state.", "r²SCAN puts the magnetic metals Cr, Fe and Co too low in energy beside many of their compounds, so one that has been made can seem unstable, most of all where that element is among its competing phases.", "r²SCAN can choose the wrong magnetic order, or give one to a crystal that really has none."], "caution": "The crystal's structure or ground state is in some doubt; see the notes after the results.", "structure": {"cell": {"a": 6.178}, "sites": [["Zr", "4a", 0, 0, 0], ["Fe", "4c", 0.25, 0.25, 0.25], ["Rh", "4d", 0.75, 0.75, 0.75], ["Al", "4b", 0.5, 0.5, 0.5]], "relaxed_in": "r²SCAN", "starting_structure": "a calculated one from the Open Quantum Materials Database"}, "values": {"conductivity_W_per_m_K": 8.9, "isotopically_pure_conductivity_W_per_m_K": 9.1, "conductivity_in_100_nm_grains_W_per_m_K": 6.6, "frequency_below_which_heat_is_carried_in_100_nm_grains_cm-1": {"50%": 119, "90%": 225}, "percent_of_heat_by_the_lowest_three_branches_in_100_nm_grains": 73, "lattice_thermal_diffusivity_mm2_per_s": 3.3, "isochoric_heat_capacity_MJ_per_m3_K": 2.74, "heat_carriers": {"median_free_path_nm": 24, "median_speed_km_per_s": 3.2, "median_lifetime_ps": 7.0, "percent_of_heat_capacity_that_carries_half_the_heat": 2.2}, "frequency_below_which_heat_is_carried_cm-1": {"50%": 103, "90%": 217}, "percent_of_heat_by_frequency_cm-1": {"0 to 25": 5, "25 to 50": 16, "50 to 75": 14, "75 to 100": 14, "100 to 125": 14, "125 to 150": 13, "150 to 175": 4, "175 to 200": 6, "200 to 225": 7, "225 to 250": 4, "over 250": 3}, "percent_of_heat_by_branch": {"1": 21, "2": 23, "3": 35, "4": 3, "5": 3, "6": 4, "7 to 12": 10}, "modes_that_carry_the_most_heat": [{"branch": 3, "at": "q = (1/15, 1/15, 1/15)", "equivalent_wavevectors": 8, "frequency_cm-1": 38, "speed_km_per_s": 6.1, "lifetime_ps": 34, "percent_of_heat": 4.2}, {"branch": 3, "at": "q = (1/5, 1/15, 1/15)", "equivalent_wavevectors": 24, "frequency_cm-1": 72, "speed_km_per_s": 5.7, "lifetime_ps": 13, "percent_of_heat": 3.1}, {"branch": 3, "at": "q = (2/15, 0, 0)", "equivalent_wavevectors": 6, "frequency_cm-1": 44, "speed_km_per_s": 6.0, "lifetime_ps": 35, "percent_of_heat": 3.0}, {"branch": 1, "at": "q = (1/15, 1/15, 1/15)", "equivalent_wavevectors": 8, "frequency_cm-1": 22, "speed_km_per_s": 3.5, "lifetime_ps": 58, "percent_of_heat": 2.5}, {"branch": 2, "at": "q = (1/15, 1/15, 1/15)", "equivalent_wavevectors": 8, "frequency_cm-1": 22, "speed_km_per_s": 3.5, "lifetime_ps": 58, "percent_of_heat": 2.5}, {"branch": 3, "at": "q = (2/15, 2/15, 0)", "equivalent_wavevectors": 12, "frequency_cm-1": 62, "speed_km_per_s": 5.9, "lifetime_ps": 13, "percent_of_heat": 1.8}, {"branch": 3, "at": "q = (1/5, 1/5, 1/15)", "equivalent_wavevectors": 24, "frequency_cm-1": 93, "speed_km_per_s": 5.4, "lifetime_ps": 8.1, "percent_of_heat": 1.6}, {"branch": 3, "at": "q = (4/15, 2/15, 0)", "equivalent_wavevectors": 24, "frequency_cm-1": 95, "speed_km_per_s": 5.3, "lifetime_ps": 8.3, "percent_of_heat": 1.5}], "heat_capacity_weighted_anharmonic_linewidth_percent_of_frequency": 0.96, "cubic_forces_at_classical_thermal_displacements_percent_of_harmonic": 15, "four_phonon_percent_of_heat_carrying_phonons_scattering": 8, "tunnelling_percent_of_conductivity": 1}, "ground_state": {"method": "r²SCAN", "program": "dft", "energy_above_hull_meV_per_atom": 93, "magnetic_order": "antiferromagnetic"}, "notes_on_the_results": {"notes": ["The forces are those of the antiferromagnetic state that was calculated, at 0 K. Its spins then have less symmetry than the crystal, so the fit averages the force constants over their domains, and misses the harmonic forces by 1.1%. Heat that the spins carry is left out, and so is their scattering of phonons. That scattering would lower the lattice's part, above all where the spins are disordered. In our test at 300 K, MnF₂, MnO and MnTe, and NiO and Fe₂O₃ with a U, came out at 0.7 to 1.4 times their measured conductivities, but Cr₂O₃ at 3.4 times.", "The conductivity would be 10% higher without four-phonon scattering, and 3% lower in the relaxation-time approximation.", "Our own correction for the longest sound waves, which phono3py's mesh samples poorly, gives 7% of the conductivity.", "By the fitted force constants, the lowest optical mode at Γ is 217 cm⁻¹, with 58% of its kinetic energy on Rh and 31% on Fe; and the lowest mode of the waves that double the cell, at L, is 120 cm⁻¹, moving the atoms mostly across the wavevector, with 54% of its kinetic energy on Rh and 36% on Zr. A mode can be low because its atoms are heavy, so these shares needn't show which atom is held most loosely.", "A separate calculation of its harmonic spectrum, by frozen waves, found no imaginary mode at its own wavevectors.", "The remaining notes are on the crystal's structure and ground state.", "Calculated moments can open a gap as narrow as this crystal's in one that is really a metal, as r²SCAN's do in TaSe₂, though a real gap may also be wider."]}, "run_times": {"this_property": ["Drawing of randomly displaced supercells: 1 s on 4 vCPUs (AMD EPYC).", "r²SCAN single point, 66 runs (spin-polarised): from 35 s (24 atoms, 54 k-points) to 3.1 min (40 atoms, 80 k-points) on 16 vCPUs (AMD EPYC), summing to 81 min.", "phono3py and FourPhonon, phonon Boltzmann transport with three-phonon scattering and randomly sampled four-phonon processes, after a fit of force constants to given forces (4 atoms, 3,375 three-phonon q-points): 2.1 min on 16 vCPUs (AMD EPYC).", "Together these used 22 vCPU-hours."]}}